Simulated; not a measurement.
{"formula": "Na2CeNpS4", "space_group": "P2/m", "property": "electric field gradients and quadrupole couplings", "method": {"name": "r²SCAN", "program": "dft", "known_error": "In our tests on 74 crystals, none a known magnet or with a U, 83 quadrupole couplings lay typically 10% from the measured ones, but small ones can be far off, and in four salts with nearly degenerate d orbitals Fe's Mössbauer splittings were mostly 1.6 to 3 times too large."}, "notes": ["The gradients are for atoms at rest. Vzz is the tensor's principal value of largest size. A coupling is the size of eQVzz/h, for the isotope's tabulated quadrupole moment Q (Stone, IAEA, INDC(NDS)-0833, 2021). A site's number counts its element's sites in the structure's order.", "Spin–orbit coupling is left out, which can move the gradients at and beside Ce and Np. In our tests it moved some heavy elements' by next to nothing, and Bi's in Bi₂Se₃ by over half.", "The gradients are those of the magnetic state, whose order, uneven filling of the orbitals or slight distortion can give a site a gradient or an asymmetry that the structure's symmetry forbids. Where it makes a site's atoms differ, the largest is given. An NQR line leaves out the hyperfine field of that order, which would split it.", "The remaining notes are on the crystal's structure and ground state.", "r²SCAN leaves the 4f electron of trivalent Ce at the Fermi level, which can make an insulator a metal. A partly filled 4f shell has several states in r²SCAN, and a calculation can end in one that is up to 0.1 eV per atom above the lowest.", "A partly filled 5f shell has several states in r²SCAN, and a calculation can end in one that is up to 0.1 eV per atom above the lowest, with another gap and another ranking of the magnetic orders.", "The ground state's moments on neptunium are the spins alone, without the orbital moments that spin–orbit coupling brings. The real moments on neptunium, and their order, may be quite different, or they may vanish.", "r²SCAN puts the filled 5f levels of neptunium too high and the empty ones too low, so the real gap may be much wider than r²SCAN's.", "r²SCAN can choose the wrong magnetic order, or give one to a crystal that really has none."], "caution": "Some of these results are doubtful; see the notes after them.", "values": {"sites": {"Na1": {"Vzz_1e21_V_per_m2": -0.046, "asymmetry": 0.3, "Vzz_axis": "at 48° to its shortest bond (to S)", "isotope": "23Na", "quadrupole_coupling_size_MHz": 0.116, "highest_NQR_line_MHz": 0.059}, "Na2": {"Vzz_1e21_V_per_m2": 0.04, "asymmetry": 0.91, "Vzz_axis": "along a", "isotope": "23Na", "quadrupole_coupling_size_MHz": 0.1, "highest_NQR_line_MHz": 0.056}, "Ce": {"Vzz_1e21_V_per_m2": null}, "Np": {"Vzz_1e21_V_per_m2": null}, "S1": {"Vzz_1e21_V_per_m2": 0.53, "asymmetry": 0.58, "isotope": "33S", "quadrupole_coupling_size_MHz": 0.895, "highest_NQR_line_MHz": 0.472}, "S2": {"Vzz_1e21_V_per_m2": -0.55, "asymmetry": 0.96, "isotope": "33S", "quadrupole_coupling_size_MHz": 0.93, "highest_NQR_line_MHz": 0.532}}}, "structure": {"cell": {"a": 7.169, "b": 4.14, "c": 7.025, "beta": 109.93}, "sites": [["Na", "1a", 0, 0, 0], ["Na", "1e", 0.5, 0.5, 0], ["Ce", "1f", 0, 0.5, 0.5], ["Np", "1g", 0.5, 0, 0.5], ["S", "2m", 0.2483, 0, 0.7346], ["S", "2n", 0.2589, 0.5, 0.2677]], "relaxed_in": "r²SCAN", "starting_structure": "a calculated one from the Alexandria database"}, "ground_state": {"method": "r²SCAN", "program": "dft", "energy_above_hull_meV_per_atom": 0, "magnetic_order": "antiferromagnetic"}, "notes_on_the_results": {"notes": ["In 10²¹ V/m², Vzz comes out as +4.33 (asymmetry 0.20) at Ce and +15.1 (asymmetry 0.10) at Np. That isn't given as a value, since the f shell may be partly filled, and this calculation can't be relied on for which of its orbitals are filled.", "Where the asymmetry is near 1, Vzz's sign and axis say little."]}, "run_times": {"this_property": ["r²SCAN single point with electric field gradients (16 atoms, 5×5×5 k-mesh, spin-polarised): 12 min on 16 vCPUs (Intel Xeon)."]}}